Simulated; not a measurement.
{"formula": "CdNiSnO4", "space_group": "Imma", "property": "effective masses", "method": {"name": "r²SCAN+U without spin–orbit coupling or phonons, as the bare bands' conductivity masses, averaged over each edge's carriers at 300 K", "program": "The DFT code and BoltzTraP2 26.3.1", "known_error": "We have no test on magnets, whose masses depend strongly on the functional and the U."}, "notes": ["A carrier's mass is the harmonic mean over directions.", "The distance to the next band is the least at one k-point, among the states within 0.1 eV of the edge.", "The moments are held in their order, which a real crystal may have lost at 300 K. Another order, even of nearly the same energy, can halve or double a heavy mass.", "Values are capped at 50 mₑ. A heavier mass is only rough, and the interpolation's noise can make it far too light.", "These masses can depend strongly on the U, and with the same U two codes differed by a quarter in one of our tests. Real carriers in such a crystal may hop as small polarons, which are left out.", "The remaining notes are on the crystal's structure and ground state.", "In our tests on oxides of divalent Mn or Ni, the gap in r²SCAN with a U was mostly too narrow, by up to 1.8 eV.", "r²SCAN+U can choose the wrong magnetic order, or give one to a crystal that really has none."], "caution": "Some of these results are doubtful; see the notes after them.", "values": {"electron_mass_mₑ": 0.26, "electron_masses_by_direction_mₑ": {"along c": 0.26, "along b": 0.26, "along a": 0.27}, "electron_density_of_states_mass_mₑ": 0.26, "effective_density_of_conduction_states_at_300_K_per_cm3": 3.3e+18, "distance_to_the_next_conduction_band_of_its_spin_eV": 2.29, "hole_mass_mₑ": 2.3, "hole_masses_by_direction_mₑ": {"along a": 0.8, "along b": 17, "along c": "over 50"}, "hole_density_of_states_mass_mₑ": 5.7, "effective_density_of_valence_states_at_300_K_per_cm3": 3.4e+20, "distance_to_the_next_valence_band_of_its_spin_eV": 0.25}, "structure": {"cell": {"a": 6.232, "b": 6.38, "c": 8.86}, "sites": [["Cd", "4e", 0, 0.25, 0.638], ["Ni", "4c", 0.25, 0.25, 0.25], ["Sn", "4a", 0, 0, 0], ["O", "8h", 0, 0.0332, 0.2287], ["O", "8i", 0.2196, 0.25, 0.0091]], "relaxed_in": "r²SCAN+U (U = 2.4 eV on Ni)", "starting_structure": "a calculated one from the Alexandria database"}, "ground_state": {"method": "r²SCAN+U", "program": "dft", "energy_above_hull_meV_per_atom": 0, "magnetic_order": "antiferromagnetic"}, "notes_on_the_results": {"notes": ["Holes: 0.80 mₑ along a, 17.4 along b and 3200 along c, with a harmonic mean of 2.29. Their density-of-states mass, with all bands and valleys, is 5.71 mₑ. At the edge's own wavevector, the next band of its spin lies 0.33 eV lower. Among the states within 0.1 eV of the edge, that vertical distance falls to about 0.25 eV.", "The gap of these bands, 1.08 eV, is well under HSE06's, 2.08, but HSE06 can overstate the gaps of such compounds, so either may be the nearer.", "The magnetic cell is twice as large as the crystal's primitive cell. That folds the bands, so the next band can be the same one, brought from another wavevector."]}, "run_times": {"this_property": ["r²SCAN+U single point with band energies, 7 runs (28 atoms, 108 k-points, spin-polarised): from 23 s (bands at 1 k-point) to 2.7 min (bands at 320 k-points) on 16 vCPUs (AMD EPYC), summing to 9.5 min.", "BoltzTraP2, band interpolation and Boltzmann transport (28 atoms, 6 bands, 487 irreducible k-points): 9 s on 4 vCPUs (AMD EPYC).", "Together these used 2.5 vCPU-hours."]}}